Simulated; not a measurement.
{"material": "amorphous Si₀.₉B₀.₁O₁.₉₅ on InAs", "family": "amorphous insulators on silicon, germanium and other cubic channels", "design": {"channel": "InAs", "host": "Si", "guest": "B", "share": 0.1, "nitrogen": 0}, "what": "one periodic stack of amorphous Si₀.₉B₀.₁O₁.₉₅ and InAs(001), with two interfaces", "formula": "In48As40B6O127Si53", "method": "A stack is periodic, with two abrupt interfaces on InAs(001), and has no native oxide, interlayer, hydrogen or fixed charge. Both of the channel's faces end in In. The insulator has just enough extra anions to take the electrons of the faces' cut bonds. The insulator was melted and quenched between the faces by the learned potential PET-MAD, with every mass set to 25 u, under restraints that keep the channel whole, its back bonds free of anions, the anions apart and the film unpolarised. Then r²SCAN relaxed it for up to about eight steps at one k-point, with the channel's inner planes held, and lined up the two sides by the potentials at their atoms. The insulator's edges are medians over 6 cells of the glass alone, which PET-MAD quenched and r²SCAN relaxed. They are from PBE0 with 1/ε∞ of exact exchange, in one snapshot of PET-MAD's zero-point and 300 K vibrations. The channel's edges are HSE06's at r²SCAN's lattice, with the valence edge raised as spin–orbit coupling raises r²SCAN's. The code is our DFT code, but for the channel's lattice and spin–orbit shift and the glass's ε∞, which are VASP's.", "check_against_measurements": {"summary": "This method failed its check, against internal photoemission from one group on 12 channels and photoemission from seven groups on silicon. Between channels, a change in the insulator's conduction edge over the channel's valence edge was 0.68 eV off (root mean square), where 0.5 was allowed and predicting no change gives 0.70. A change of insulator was 0.69 eV off for electrons, against 0.64, and 0.87 for holes, against 0.92. Without silica, both were about twice as far off as predicting no change. Against internal photoemission, the conduction edges of insulators other than silica lay 0.5 eV too low on silicon, on average, and 0.5 eV too high on germanium. Barriers for holes were 0.7 eV too high on average, and Al₂O₃'s and HfO₂'s on silicon 0.9 to 2.3 eV too high. Nine of the alloy channels weren't compared, SiGe among them. The channel's gap, which the barrier for electrons subtracts, is unchecked, as are the density, the permittivity and the bonds.", "properties": {}}, "caveats": ["The potential feels no long-range field, and it sets where the ions near the interface end up, and so the interface's dipole. Melting eight pairs again in r²SCAN moved their mean barriers by up to 0.7 eV, and the standard errors leave that out.", "A stack has a gap if r²SCAN gives it over 0.3 eV at its one k-point. The others are averaged in, and the mean is unsound if they are the majority.", "By our own rule, a cell is partly crystallised if its cations' strongest Bragg peak is over half a perfect crystal's. Glassy ones have 0.15 to 0.4 of it, and some lie between.", "The hybrid's gaps of these glasses can miss those of real films by about 2 eV either way. Silica's is 9.9 eV against a measured 8.9 (Afanas'ev and Stesmans, 2000)."], "this_stack": {"electron_barrier_ev": 5.846, "hole_barrier_ev": 3.938, "r2scan_gap_at_one_k_point_ev": 0.068}, "mean_of_all_stacks": {"electron_barrier_ev": 5.255, "hole_barrier_ev": 4.529, "percent_with_a_gap": 80.0}, "partly_crystallised": false, "strongest_bragg_peak_of_the_cations": 0.2, "mean_atom_of_the_channel_faces": {"bonds_to_insulator_anions": 2.25, "bonds_to_insulator_cations": 0.25, "bonds_along_the_face": 0.0, "share_with_under_four_bonds": 0.0}, "largest_force_left_ev_angstrom": 0.08, "quench_ps": 13.8, "structure_from_learned_potential": {"lattice_angstrom": [[12.219, 0.0, 0.0], [0.0, 12.219, 0.0], [0.0, 0.0, 34.73]], "sites_fractional": [["In", 0.9956, 0.0752, 0.4592], ["In", 0.2745, 0.2602, 0.4223], ["In", 1.0, 0.4989, 0.4319], ["In", 0.2539, 0.7649, 0.4372], ["In", 0.531, 0.006, 0.4505], ["In", 0.7583, 0.2407, 0.4298], ["In", 0.4932, 0.5068, 0.4396], ["In", 0.7516, 0.7419, 0.4383], ["As", 0.1212, 0.3743, 0.3893], ["As", 0.3951, 0.1068, 0.3969], ["As", 0.1125, 0.8934, 0.4027], ["As", 0.3747, 0.632, 0.3952], ["As", 0.6236, 0.3802, 0.3965], ["As", 0.8921, 0.1157, 0.3923], ["As", 0.6244, 0.8755, 0.3982], ["As", 0.8829, 0.6364, 0.3915], ["In", 0.9984, 0.2478, 0.3478], ["In", 0.2481, 0.9923, 0.3541], ["In", 0.0148, 0.7659, 0.3517], ["In", 0.254, 0.5058, 0.3506], ["In", 0.501, 0.2493, 0.352], ["In", 0.7491, 0.9946, 0.3518], ["In", 0.5008, 0.7544, 0.3516], ["In", 0.7517, 0.5031, 0.3517], ["As", 0.125, 0.125, 0.3078], ["As", 0.375, 0.375, 0.3078], ["As", 0.125, 0.625, 0.3078], ["As", 0.375, 0.875, 0.3078], ["As", 0.625, 0.125, 0.3078], ["As", 0.875, 0.375, 0.3078], ["As", 0.625, 0.625, 0.3078], ["As", 0.875, 0.875, 0.3078], ["In", 0.0, 0.0, 0.2639], ["In", 0.25, 0.25, 0.2639], ["In", 0.0, 0.5, 0.2639], ["In", 0.25, 0.75, 0.2639], ["In", 0.5, 0.0, 0.2639], ["In", 0.75, 0.25, 0.2639], ["In", 0.5, 0.5, 0.2639], ["In", 0.75, 0.75, 0.2639], ["As", 0.125, 0.375, 0.2199], ["As", 0.375, 0.125, 0.2199], ["As", 0.125, 0.875, 0.2199], ["As", 0.375, 0.625, 0.2199], ["As", 0.625, 0.375, 0.2199], ["As", 0.875, 0.125, 0.2199], ["As", 0.625, 0.875, 0.2199], ["As", 0.875, 0.625, 0.2199], ["In", 0.0, 0.25, 0.1759], ["In", 0.25, 0.0, 0.1759], ["In", 0.0, 0.75, 0.1759], ["In", 0.25, 0.5, 0.1759], ["In", 0.5, 0.25, 0.1759], ["In", 0.75, 0.0, 0.1759], ["In", 0.5, 0.75, 0.1759], ["In", 0.75, 0.5, 0.1759], ["As", 0.125, 0.125, 0.1319], ["As", 0.375, 0.375, 0.1319], ["As", 0.125, 0.625, 0.1319], ["As", 0.375, 0.875, 0.1319], ["As", 0.625, 0.125, 0.1319], ["As", 0.875, 0.375, 0.1319], ["As", 0.625, 0.625, 0.1319], ["As", 0.875, 0.875, 0.1319], ["In", 0.9954, 0.0041, 0.0919], ["In", 0.2497, 0.2551, 0.0896], ["In", 0.9944, 0.5042, 0.0899], ["In", 0.2451, 0.7559, 0.0895], ["In", 0.4963, 0.0083, 0.0872], ["In", 0.7359, 0.263, 0.0878], ["In", 0.5026, 0.508, 0.0855], ["In", 0.7422, 0.7516, 0.0869], ["As", 0.1222, 0.3793, 0.0479], ["As", 0.3825, 0.1544, 0.0411], ["As", 0.1098, 0.8766, 0.0491], ["As", 0.3718, 0.641, 0.0441], ["As", 0.6369, 0.3957, 0.0358], ["As", 0.873, 0.1337, 0.0501], ["As", 0.6097, 0.8754, 0.0423], ["As", 0.8809, 0.634, 0.0438], ["In", 0.0129, 0.2346, 0.0065], ["In", 0.2302, 0.0228, 0.0177], ["In", 0.0045, 0.7535, 0.9957], ["In", 0.2102, 0.5425, 0.0082], ["In", 0.4671, 0.3251, 0.9947], ["In", 0.7686, 0.9878, 0.012], ["In", 0.4501, 0.789, 0.9955], ["In", 0.8256, 0.4828, 0.9932], ["B", 0.7758, 0.4974, 0.4615], ["Si", 0.3933, 0.4636, 0.8677], ["O", 0.4092, 0.7896, 0.8515], ["O", 0.1143, 0.6104, 0.8129], ["Si", 0.5697, 0.1421, 0.6669], ["O", 0.5322, 0.3502, 0.942], ["O", 0.2451, 0.5078, 0.4761], ["O", 0.6526, 0.4248, 0.6605], ["Si", 0.3537, 0.8134, 0.738], ["Si", 0.8896, 0.3436, 0.7793], ["O", 0.5273, 0.248, 0.6882], ["O", 0.009, 0.2857, 0.6746], ["O", 0.0737, 0.9622, 0.7774], ["O", 0.4674, 0.9723, 0.5031], ["O", 0.132, 0.5062, 0.5445], ["O", 0.2566, 0.7296, 0.581], ["O", 0.1585, 0.2023, 0.7338], ["O", 0.1415, 0.6729, 0.9822], ["O", 0.5114, 0.7318, 0.9462], ["Si", 0.2321, 0.7182, 0.6263], ["O", 0.7045, 0.573, 0.8272], ["O", 0.9571, 0.8774, 0.6357], ["O", 0.2383, 0.4968, 0.7653], ["Si", 0.1961, 0.2261, 0.5116], ["B", 0.7256, 0.6555, 0.6149], ["B", 0.383, 0.9016, 0.4975], ["O", 0.9844, 0.4988, 0.6637], ["O", 0.4014, 0.878, 0.7021], ["O", 0.1939, 0.9747, 0.838], ["Si", 0.5915, 0.7851, 0.9143], ["Si", 0.8039, 0.9, 0.9394], ["O", 0.9938, 0.9346, 0.4895], ["O", 0.4428, 0.4093, 0.6418], ["O", 0.9869, 0.0189, 0.8466], ["Si", 0.9113, 0.3829, 0.8631], ["O", 0.2641, 0.1619, 0.8653], ["O", 0.8723, 0.919, 0.9002], ["Si", 0.0833, 0.9076, 0.6589], ["Si", 0.0014, 0.4355, 0.9394], ["O", 0.5287, 0.1982, 0.5452], ["Si", 0.0255, 0.7086, 0.8034], ["O", 0.129, 0.597, 0.7102], ["Si", 0.8845, 0.7692, 0.6568], ["O", 0.2555, 0.4344, 0.5997], ["Si", 0.0721, 0.9419, 0.8238], ["O", 0.808, 0.7969, 0.6926], ["Si", 0.6325, 0.857, 0.604], ["Si", 0.4757, 0.4625, 0.5254], ["O", 0.5319, 0.8983, 0.899], ["O", 0.5943, 0.2577, 0.7636], ["Si", 0.4436, 0.0179, 0.6126], ["O", 0.843, 0.4188, 0.4564], ["O", 0.1, 0.8312, 0.5463], ["O", 0.5894, 0.3896, 0.5216], ["O", 0.3777, 0.2737, 0.5873], ["O", 0.3128, 0.8696, 0.5269], ["O", 0.5093, 0.4215, 0.7193], ["O", 0.3836, 0.0576, 0.5744], ["O", 0.4979, 0.5411, 0.8603], ["O", 0.7003, 0.1436, 0.6611], ["O", 0.9416, 0.3205, 0.823], ["O", 0.9898, 0.7105, 0.6741], ["O", 0.661, 0.9142, 0.7343], ["O", 0.9915, 0.3342, 0.7489], ["Si", 0.0625, 0.6016, 0.6704], ["O", 0.7265, 0.8235, 0.4871], ["Si", 0.773, 0.039, 0.6511], ["Si", 0.2877, 0.0668, 0.8334], ["O", 0.5094, 0.9031, 0.6076], ["O", 0.318, 0.9063, 0.98], ["O", 0.3247, 0.4833, 0.908], ["O", 0.1775, 0.8309, 0.6431], ["O", 0.8007, 0.3307, 0.8804], ["O", 0.8797, 0.8348, 0.5422], ["O", 0.0914, 0.0964, 0.9819], ["O", 0.7524, 0.0137, 0.955], ["Si", 0.2166, 0.5005, 0.72], ["O", 0.2188, 0.3161, 0.4772], ["Si", 0.9935, 0.9004, 0.5335], ["O", 0.83, 0.9997, 0.6902], ["Si", 0.5068, 0.2929, 0.7327], ["O", 0.8479, 0.4714, 0.7816], ["O", 0.3543, 0.0082, 0.6467], ["O", 0.71, 0.8092, 0.9337], ["O", 0.6391, 0.7268, 0.6148], ["O", 0.9924, 0.0009, 0.5655], ["Si", 0.3969, 0.0037, 0.6911], ["Si", 0.4186, 0.9009, 0.8751], ["Si", 0.2594, 0.4094, 0.9385], ["O", 0.4003, 0.0078, 0.8481], ["O", 0.7703, 0.0119, 0.5212], ["O", 0.859, 0.1719, 0.4781], ["Si", 0.2834, 0.1685, 0.7473], ["O", 0.7015, 0.0958, 0.7733], ["O", 0.9415, 0.3514, 0.9714], ["O", 0.3141, 0.0691, 0.7182], ["Si", 0.7865, 0.9047, 0.7198], ["O", 0.2099, 0.6901, 0.5064], ["O", 0.5363, 0.68, 0.8062], ["Si", 0.7362, 0.2211, 0.8655], ["Si", 0.392, 0.628, 0.6851], ["O", 0.7198, 0.5476, 0.6051], ["O", 0.3161, 0.6701, 0.801], ["O", 0.3211, 0.419, 0.9804], ["O", 0.7305, 0.2245, 0.5322], ["O", 0.0811, 0.0251, 0.6364], ["Si", 0.5166, 0.2758, 0.9041], ["O", 0.8829, 0.8621, 0.9765], ["O", 0.4475, 0.3421, 0.8706], ["O", 0.3137, 0.8856, 0.9042], ["Si", 0.7062, 0.9653, 0.7776], ["Si", 0.7222, 0.4205, 0.6211], ["Si", 0.1474, 0.4037, 0.5748], ["Si", 0.8327, 0.558, 0.8167], ["O", 0.659, 0.9168, 0.8159], ["O", 0.7114, 0.9344, 0.6309], ["O", 0.6715, 0.8616, 0.5598], ["O", 0.0416, 0.5788, 0.4801], ["O", 0.1342, 0.453, 0.9491], ["O", 0.8202, 0.1214, 0.8766], ["O", 0.8929, 0.5112, 0.8548], ["O", 0.3709, 0.3875, 0.4444], ["B", 0.0681, 0.0387, 0.9481], ["O", 0.6185, 0.7039, 0.879], ["O", 0.1182, 0.1395, 0.4912], ["O", 0.2264, 0.8409, 0.7426], ["O", 0.8444, 0.3731, 0.6296], ["Si", 0.6258, 0.2884, 0.5492], ["O", 0.3786, 0.2611, 0.7437], ["Si", 0.9719, 0.007, 0.6104], ["Si", 0.7612, 0.8792, 0.5266], ["O", 0.4915, 0.5609, 0.4952], ["O", 0.0497, 0.8127, 0.8317], ["Si", 0.3843, 0.4008, 0.6005], ["O", 0.2456, 0.2836, 0.926], ["O", 0.4161, 0.842, 0.7774], ["Si", 0.0986, 0.8674, 0.7463], ["O", 0.1649, 0.3895, 0.7047], ["O", 0.4553, 0.4801, 0.5715], ["O", 0.8671, 0.0777, 0.6206], ["Si", 0.2581, 0.943, 0.9397], ["Si", 0.2218, 0.7831, 0.5404], ["O", 0.047, 0.3825, 0.6044], ["O", 0.9244, 0.541, 0.948], ["O", 0.7948, 0.2647, 0.7649], ["O", 0.4338, 0.1762, 0.9156], ["O", 0.8999, 0.6687, 0.8068], ["O", 0.6963, 0.2314, 0.8226], ["B", 0.6973, 0.2114, 0.7813], ["O", 0.2862, 0.1209, 0.7912], ["O", 0.3151, 0.1741, 0.521], ["O", 0.3437, 0.6979, 0.6492], ["B", 0.3041, 0.406, 0.4792], ["O", 0.6583, 0.125, 0.4664], ["O", 0.9977, 0.0795, 0.9214], ["O", 0.8367, 0.9224, 0.7626], ["Si", 0.1548, 0.5646, 0.5032], ["O", 0.1233, 0.9375, 0.9438], ["O", 0.369, 0.864, 0.4605], ["O", 0.1516, 0.2914, 0.5492], ["O", 0.3792, 0.6889, 0.7258], ["O", 0.2963, 0.4826, 0.836], ["Si", 0.5291, 0.4541, 0.6744], ["O", 0.2685, 0.0753, 0.9369], ["O", 0.3186, 0.5198, 0.6918], ["O", 0.8281, 0.6987, 0.6237], ["Si", 0.2388, 0.5649, 0.8052], ["Si", 0.304, 0.1752, 0.9091], ["O", 0.7123, 0.5783, 0.4635], ["O", 0.5226, 0.0433, 0.6927], ["Si", 0.4227, 0.7448, 0.8087], ["Si", 0.0769, 0.2973, 0.7163], ["O", 0.3666, 0.3936, 0.5136], ["O", 0.5259, 0.1184, 0.6236], ["O", 0.0037, 0.3805, 0.8971], ["Si", 0.9169, 0.0369, 0.8854], ["O", 0.6278, 0.2172, 0.8921], ["O", 0.6618, 0.3387, 0.5906], ["Si", 0.4013, 0.1783, 0.5563], ["O", 0.0616, 0.9119, 0.7037], ["O", 0.0391, 0.7559, 0.7596], ["Si", 0.5922, 0.6236, 0.8437], ["Si", 0.9719, 0.3798, 0.6432], ["O", 0.5137, 0.5877, 0.6745], ["Si", 0.7514, 0.1281, 0.5013], ["O", 0.1437, 0.6217, 0.6339]]}, "structure_after_r2scan": {"lattice_angstrom": [[12.219, 0.0, 0.0], [0.0, 12.219, 0.0], [0.0, 0.0, 34.73]], "sites_fractional": [["In", 0.9941, 0.0647, 0.4602], ["In", 0.2738, 0.2563, 0.4221], ["In", 0.9974, 0.4912, 0.4339], ["In", 0.2514, 0.7547, 0.4391], ["In", 0.5268, 0.9997, 0.4512], ["In", 0.7569, 0.2341, 0.431], ["In", 0.4916, 0.5023, 0.4427], ["In", 0.7507, 0.737, 0.44], ["As", 0.1205, 0.3719, 0.3897], ["As", 0.394, 0.1029, 0.3968], ["As", 0.1116, 0.8875, 0.4045], ["As", 0.3765, 0.6279, 0.3962], ["As", 0.6224, 0.3757, 0.3979], ["As", 0.8922, 0.1123, 0.3926], ["As", 0.6256, 0.872, 0.399], ["As", 0.8823, 0.6314, 0.3931], ["In", 0.9966, 0.2466, 0.3481], ["In", 0.245, 0.9895, 0.3549], ["In", 0.0124, 0.7633, 0.3527], ["In", 0.2535, 0.5049, 0.3513], ["In", 0.4998, 0.2475, 0.3525], ["In", 0.7478, 0.9937, 0.3523], ["In", 0.5001, 0.7535, 0.3523], ["In", 0.7491, 0.4998, 0.3525], ["As", 0.125, 0.125, 0.3078], ["As", 0.375, 0.375, 0.3078], ["As", 0.125, 0.625, 0.3078], ["As", 0.375, 0.875, 0.3078], ["As", 0.625, 0.125, 0.3078], ["As", 0.875, 0.375, 0.3078], ["As", 0.625, 0.625, 0.3078], ["As", 0.875, 0.875, 0.3078], ["In", 0.0, 0.0, 0.2639], ["In", 0.25, 0.25, 0.2639], ["In", 0.0, 0.5, 0.2639], ["In", 0.25, 0.75, 0.2639], ["In", 0.5, 0.0, 0.2639], ["In", 0.75, 0.25, 0.2639], ["In", 0.5, 0.5, 0.2639], ["In", 0.75, 0.75, 0.2639], ["As", 0.125, 0.375, 0.2199], ["As", 0.375, 0.125, 0.2199], ["As", 0.125, 0.875, 0.2199], ["As", 0.375, 0.625, 0.2199], ["As", 0.625, 0.375, 0.2199], ["As", 0.875, 0.125, 0.2199], ["As", 0.625, 0.875, 0.2199], ["As", 0.875, 0.625, 0.2199], ["In", 0.0, 0.25, 0.1759], ["In", 0.25, 0.0, 0.1759], ["In", 0.0, 0.75, 0.1759], ["In", 0.25, 0.5, 0.1759], ["In", 0.5, 0.25, 0.1759], ["In", 0.75, 0.0, 0.1759], ["In", 0.5, 0.75, 0.1759], ["In", 0.75, 0.5, 0.1759], ["As", 0.125, 0.125, 0.1319], ["As", 0.375, 0.375, 0.1319], ["As", 0.125, 0.625, 0.1319], ["As", 0.375, 0.875, 0.1319], ["As", 0.625, 0.125, 0.1319], ["As", 0.875, 0.375, 0.1319], ["As", 0.625, 0.625, 0.1319], ["As", 0.875, 0.875, 0.1319], ["In", 0.996, 0.0028, 0.0907], ["In", 0.2519, 0.2521, 0.0885], ["In", 0.9955, 0.5012, 0.0886], ["In", 0.246, 0.7546, 0.0885], ["In", 0.4974, 0.0053, 0.0863], ["In", 0.7358, 0.2627, 0.0867], ["In", 0.5037, 0.5045, 0.0851], ["In", 0.7432, 0.7492, 0.0859], ["As", 0.116, 0.367, 0.0464], ["As", 0.3824, 0.1476, 0.0397], ["As", 0.1101, 0.8743, 0.0476], ["As", 0.3673, 0.6306, 0.044], ["As", 0.6381, 0.3962, 0.0348], ["As", 0.8655, 0.1248, 0.0483], ["As", 0.6039, 0.8656, 0.0412], ["As", 0.8782, 0.6264, 0.0423], ["In", 0.0069, 0.2193, 0.004], ["In", 0.2308, 0.0179, 0.0133], ["In", 0.0062, 0.7451, 0.9954], ["In", 0.2073, 0.5279, 0.0071], ["In", 0.4691, 0.317, 0.9949], ["In", 0.7624, 0.9768, 0.0097], ["In", 0.4453, 0.772, 0.9938], ["In", 0.8291, 0.4769, 0.9884], ["B", 0.7704, 0.4899, 0.4622], ["Si", 0.3982, 0.4398, 0.8655], ["O", 0.4096, 0.7806, 0.8489], ["O", 0.1185, 0.5811, 0.8114], ["Si", 0.5672, 0.1203, 0.6691], ["O", 0.526, 0.3251, 0.9409], ["O", 0.239, 0.4979, 0.4761], ["O", 0.6528, 0.3975, 0.6622], ["Si", 0.3518, 0.7876, 0.7353], ["Si", 0.8869, 0.3174, 0.7787], ["O", 0.5214, 0.2229, 0.6913], ["O", 0.008, 0.2678, 0.6731], ["O", 0.0751, 0.9323, 0.7771], ["O", 0.4578, 0.9699, 0.5033], ["O", 0.1362, 0.4977, 0.5463], ["O", 0.2563, 0.7197, 0.5793], ["O", 0.1573, 0.1818, 0.7315], ["O", 0.1415, 0.6615, 0.9823], ["O", 0.5054, 0.715, 0.9443], ["Si", 0.2316, 0.7002, 0.6244], ["O", 0.7046, 0.5555, 0.8259], ["O", 0.955, 0.8589, 0.6366], ["O", 0.2486, 0.4812, 0.7625], ["Si", 0.1963, 0.2151, 0.5118], ["B", 0.7199, 0.64, 0.6172], ["B", 0.376, 0.8967, 0.4971], ["O", 0.9846, 0.4816, 0.6637], ["O", 0.3846, 0.857, 0.6984], ["O", 0.1969, 0.9495, 0.837], ["Si", 0.5883, 0.7677, 0.9129], ["Si", 0.7996, 0.8789, 0.939], ["O", 0.9861, 0.9255, 0.4912], ["O", 0.4441, 0.3793, 0.6427], ["O", 0.9888, 0.9858, 0.8463], ["Si", 0.9128, 0.3525, 0.8629], ["O", 0.2522, 0.135, 0.8688], ["O", 0.8713, 0.8894, 0.9002], ["Si", 0.0832, 0.8856, 0.6593], ["Si", 0.008, 0.4211, 0.9365], ["O", 0.5278, 0.1839, 0.5455], ["Si", 0.0292, 0.6793, 0.8034], ["O", 0.1347, 0.5812, 0.7076], ["Si", 0.8825, 0.7508, 0.6583], ["O", 0.2542, 0.4169, 0.6021], ["Si", 0.0762, 0.9123, 0.8234], ["O", 0.8101, 0.7761, 0.6954], ["Si", 0.6278, 0.843, 0.6063], ["Si", 0.4702, 0.4522, 0.5275], ["O", 0.534, 0.8832, 0.8977], ["O", 0.5899, 0.2397, 0.7658], ["Si", 0.4406, 0.0058, 0.6141], ["O", 0.8392, 0.4123, 0.4579], ["O", 0.092, 0.8167, 0.5467], ["O", 0.5822, 0.3778, 0.5219], ["O", 0.3732, 0.2558, 0.587], ["O", 0.3, 0.8663, 0.5249], ["O", 0.5072, 0.4007, 0.7202], ["O", 0.3841, 0.0417, 0.5748], ["O", 0.5027, 0.5174, 0.8592], ["O", 0.6978, 0.1229, 0.6649], ["O", 0.9412, 0.2939, 0.8221], ["O", 0.9905, 0.6924, 0.6733], ["O", 0.6568, 0.8927, 0.7354], ["O", 0.9881, 0.3091, 0.7481], ["Si", 0.0638, 0.5844, 0.6687], ["O", 0.7177, 0.8152, 0.4889], ["Si", 0.7716, 0.0195, 0.6545], ["Si", 0.2826, 0.0496, 0.8341], ["O", 0.5047, 0.8893, 0.611], ["O", 0.3121, 0.8855, 0.9795], ["O", 0.3298, 0.4628, 0.9056], ["O", 0.1784, 0.8117, 0.6427], ["O", 0.812, 0.2907, 0.8832], ["O", 0.8719, 0.8259, 0.5439], ["O", 0.0828, 0.0788, 0.9795], ["O", 0.7488, 0.9953, 0.9524], ["Si", 0.2187, 0.482, 0.7178], ["O", 0.2182, 0.3051, 0.4773], ["Si", 0.9865, 0.8897, 0.5351], ["O", 0.8293, 0.9781, 0.6931], ["Si", 0.5023, 0.2732, 0.7349], ["O", 0.8468, 0.4458, 0.7818], ["O", 0.3481, 0.0028, 0.6476], ["O", 0.7047, 0.7886, 0.9345], ["O", 0.6344, 0.7124, 0.6163], ["O", 0.9889, 0.9877, 0.5679], ["Si", 0.391, 0.9851, 0.6916], ["Si", 0.4224, 0.8909, 0.8728], ["Si", 0.2653, 0.3947, 0.9377], ["O", 0.4013, 0.9979, 0.846], ["O", 0.7625, 0.0032, 0.5229], ["O", 0.8565, 0.1591, 0.4785], ["Si", 0.2791, 0.1508, 0.7484], ["O", 0.6911, 0.0737, 0.7754], ["O", 0.9468, 0.3406, 0.9691], ["O", 0.3168, 0.0464, 0.7227], ["Si", 0.7836, 0.8831, 0.7226], ["O", 0.2057, 0.6816, 0.5056], ["O", 0.5351, 0.6606, 0.8056], ["Si", 0.7367, 0.1915, 0.8658], ["Si", 0.3932, 0.6041, 0.6819], ["O", 0.7125, 0.5316, 0.6084], ["O", 0.3173, 0.6523, 0.8018], ["O", 0.3244, 0.4118, 0.9797], ["O", 0.728, 0.2175, 0.5314], ["O", 0.0802, 0.0053, 0.6383], ["Si", 0.5159, 0.2497, 0.903], ["O", 0.8768, 0.8469, 0.9772], ["O", 0.4495, 0.3171, 0.869], ["O", 0.318, 0.8797, 0.9027], ["Si", 0.6976, 0.9435, 0.7795], ["Si", 0.7195, 0.4032, 0.6223], ["Si", 0.1479, 0.392, 0.5755], ["Si", 0.8316, 0.5313, 0.817], ["O", 0.6479, 0.8909, 0.8167], ["O", 0.7094, 0.9165, 0.6334], ["O", 0.6644, 0.852, 0.5619], ["O", 0.0354, 0.5669, 0.4831], ["O", 0.1399, 0.4395, 0.9469], ["O", 0.8126, 0.0832, 0.8727], ["O", 0.8812, 0.4785, 0.8559], ["O", 0.3703, 0.3814, 0.4457], ["B", 0.0625, 0.0201, 0.9456], ["O", 0.6156, 0.6849, 0.8783], ["O", 0.1161, 0.1294, 0.4921], ["O", 0.2238, 0.8031, 0.7432], ["O", 0.843, 0.3577, 0.6292], ["Si", 0.6222, 0.2772, 0.5493], ["O", 0.3736, 0.2439, 0.7457], ["Si", 0.9695, 0.9901, 0.613], ["Si", 0.7533, 0.8706, 0.5285], ["O", 0.4861, 0.5541, 0.4987], ["O", 0.0586, 0.7825, 0.8315], ["Si", 0.3822, 0.3805, 0.6021], ["O", 0.2538, 0.2662, 0.9285], ["O", 0.4177, 0.8203, 0.7736], ["Si", 0.0979, 0.8368, 0.7462], ["O", 0.1605, 0.3718, 0.7053], ["O", 0.4519, 0.4633, 0.5739], ["O", 0.8656, 0.0604, 0.6243], ["Si", 0.2573, 0.9263, 0.9389], ["Si", 0.2156, 0.7751, 0.5398], ["O", 0.0444, 0.3705, 0.6036], ["O", 0.9343, 0.5292, 0.9444], ["O", 0.7914, 0.2392, 0.7647], ["O", 0.4335, 0.1486, 0.9129], ["O", 0.9052, 0.639, 0.8095], ["O", 0.6967, 0.2146, 0.8235], ["B", 0.6928, 0.1895, 0.7823], ["O", 0.2737, 0.1111, 0.7933], ["O", 0.3148, 0.1612, 0.5206], ["O", 0.344, 0.6739, 0.6461], ["B", 0.3007, 0.3976, 0.48], ["O", 0.656, 0.1167, 0.4663], ["O", 0.9897, 0.0573, 0.9193], ["O", 0.8296, 0.9016, 0.7659], ["Si", 0.1517, 0.5548, 0.5045], ["O", 0.122, 0.9215, 0.9409], ["O", 0.3694, 0.8546, 0.4603], ["O", 0.1528, 0.2819, 0.549], ["O", 0.3848, 0.6655, 0.7227], ["O", 0.3029, 0.458, 0.8333], ["Si", 0.5288, 0.4287, 0.675], ["O", 0.2698, 0.0598, 0.9418], ["O", 0.3187, 0.4963, 0.6884], ["O", 0.8229, 0.6822, 0.6256], ["Si", 0.2452, 0.5432, 0.8033], ["Si", 0.303, 0.1546, 0.9108], ["O", 0.7062, 0.5703, 0.4633], ["O", 0.5191, 0.0166, 0.6925], ["Si", 0.4238, 0.7292, 0.8071], ["Si", 0.0742, 0.2771, 0.7151], ["O", 0.3601, 0.3869, 0.5149], ["O", 0.5254, 0.1041, 0.625], ["O", 0.011, 0.3607, 0.895], ["Si", 0.9134, 0.0061, 0.8835], ["O", 0.6295, 0.1925, 0.8931], ["O", 0.6583, 0.3257, 0.5907], ["Si", 0.4005, 0.1617, 0.5561], ["O", 0.0632, 0.8864, 0.7042], ["O", 0.0339, 0.7275, 0.7595], ["Si", 0.5923, 0.6045, 0.8425], ["Si", 0.9705, 0.3641, 0.6426], ["O", 0.5145, 0.5619, 0.672], ["Si", 0.748, 0.1182, 0.5018], ["O", 0.141, 0.605, 0.631]]}, "definitions": "The barrier for holes is the channel's valence edge less the insulator's, and that for electrons is the insulator's conduction edge less the channel's. By our own rule, the glass's valence edge passes over one filled level for every 20 anions, which in oxides usually puts it 0.2 to 0.7 eV under the highest, and with nitrogen can put it further. Its conduction edge passes over up to as many empty levels that are spread over fewer than ten atoms.", "run_times": ["r²SCAN and HSE06 on the channel's crystal in our DFT code (8 atoms): 52 s on 16 vCPUs (AMD EPYC).", "melt, quench and vibrations of the glass with PET-MAD, 6 runs (118 atoms): 2,269 to 2,342 s each on 4 vCPUs (AMD EPYC).", "r²SCAN relaxation of the glass in our DFT code, 6 runs (118 atoms): 123 to 298 s each on 16 vCPUs (AMD EPYC).", "levels of the glass in our DFT code, once with HSE06 and twice with dielectric-dependent PBE0, 6 runs (118 atoms): 240 to 403 s each on 16 vCPUs (AMD EPYC, Intel Xeon).", "melt and quench of the insulator on the channel with PET-MAD, 10 runs (274 atoms): 779 to 1,994 s each on 16 vCPUs (AMD EPYC, Intel Xeon).", "r²SCAN relaxation of the stack in our DFT code, 10 runs (274 atoms): 338 to 673 s each on 16 vCPUs (AMD EPYC, Intel Xeon)."]}